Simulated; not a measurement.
{"formula": "Ir2Si", "space_group": "Pnma", "property": "electron–phonon coupling and superconductivity", "method": {"name": "Harmonic phonons and their coupling to the electrons by linear response in r²SCAN, without spin–orbit coupling, and then the isotropic Eliashberg equations, with an assumed μ* of 0.13, the conventional value (arXiv:cond-mat/9604124), which we take at the phonons' root mean square energy", "program": "dft", "known_error": "In our tests on 39 superconductors it gave 0.3 to 5.5 times the measured transition temperature, and typically 1.3 times, on 20 its λ was typically 1.5 times the value inferred from experiment, and a few metals that hardly superconduct, or don't, got transitions of up to 12 K."}, "notes": ["The mesh of phonons stands for a supercell 11 Å wide. The electrons' smearing of 0.4 eV, with which the phonons were calculated, can hide a weak charge-density wave. For the sums over the Fermi surface, the phonons and their coupling were interpolated onto a much denser mesh.", "With an eighth of the points on the mesh for the Fermi surface, λ comes out within 1%, and the transition within 0.1 K. The full mesh's density of states is within 3% of the converged one. The phonons' own mesh wasn't refined. At q = (0, 0, 0.5), q = (0, 0.5, 0.5), q = (0.5, 0, 0.5) and q = (0.5, 0.5, 0.5) in the reciprocal axes of the cell that is given, where a distortion would double the primitive cell, the phonons are merely interpolated, so an instability there could be missed.", "Spin–orbit coupling is left out, which may matter with Ir.", "Our own script gets the gap at 0 K, which is Δ and not 2Δ, from the isotropic transition by Mitrović's fit, the coherence length from that gap, and the penetration depth from λ and the plasma energy, as means over directions for a crystal without defects.", "The remaining notes are on the crystal's structure and ground state.", "A real form can lie above another if it is made at high pressure or temperature. DFT can also misrank two forms, as r²SCAN puts rutile above anatase, and hcp Co above bcc."], "caution": "Some of these results are doubtful; see the notes after them.", "values": {"electron_phonon_coupling_lambda": 0.47, "lambda_by_the_element_that_moves": {"Ir": 0.42, "Si": 0.05}, "three_lowest_branches_share_of_lambda_percent": 15, "most_strongly_coupled_share_of_the_zone_that_gives_half_of_lambda_percent": 45, "superconducting_temperature_K": 0.82, "superconducting_temperature_at_other_mu_star_K": {"0.10": 1.5, "0.16": 0.38}, "superconducting_temperature_anisotropic_K": 0.92, "superconducting_temperature_by_mcmillans_formula_K": 0.92, "superconducting_temperature_by_allen_and_dynes_formula_K": 0.93, "superconducting_gap_meV": 0.12, "london_penetration_depth_nm": 73, "coherence_length_nm": 410, "sommerfeld_coefficient_with_phonon_enhancement_mJ_per_K2_per_mol_of_formula_units": 4.5, "states_of_both_spins_at_fermi_level_per_eV_per_atom": 0.44, "plasma_energy_eV": 3.3, "root_mean_square_fermi_speed_1e6_m_per_s": 0.35, "coupling_weighted_logarithmic_mean_phonon_energy_meV": 15, "coupling_weighted_root_mean_square_phonon_energy_meV": 19, "lambda_times_mean_square_phonon_energy_meV2": 170, "phonon_energy_below_which_half_of_lambda_lies_meV": 14, "highest_phonon_energy_meV": 50}, "structure": {"cell": {"a": 5.281, "b": 3.985, "c": 7.669}, "sites": [["Ir", "4c", 0.0232, 0.25, 0.2], ["Ir", "4c", 0.1603, 0.25, 0.574], ["Si", "4c", 0.2063, 0.25, 0.8989]], "relaxed_in": "r²SCAN", "starting_structure": "a calculated one from the Materials Project"}, "ground_state": {"method": "r²SCAN", "program": "dft", "energy_above_hull_meV_per_atom": 75, "magnetic_order": "none"}, "notes_on_the_results": {"notes": ["The anisotropic transition temperature is from equations that let the gap vary over the Fermi surface, and follow the density of states away from the Fermi level. At a quarter of that temperature, the middle 90% of the states at the Fermi level have gaps of 0.086 to 0.173 meV, a spread of 66% of their mean. With a transition under 1 K, that spread is unsure, and isn't among the values.", "The remaining notes are on the crystal's structure and ground state.", "Another structure of this formula, one from Alexandria in space group Fm-3m, lies 43 meV per atom below the crystal."]}, "run_times": {"this_property": ["r²SCAN single point, 2 runs (12 atoms): 7 s (48 k-points) and 25 s (560 k-points) on 4 vCPUs (Intel Xeon).", "r²SCAN relaxation (12 atoms, 240 k-points, 3 steps): 7 s on 16 vCPUs (AMD EPYC).", "r²SCAN DFPT electron–phonon coupling with its ground state, Boltzmann resistivity and Eliashberg equations (12 atoms, 216 k-points, 8-point q-mesh, 4,096-point fine k- and q-mesh): 70 min on 60 vCPUs (Intel Xeon).", "Together these used 70 vCPU-hours."]}}